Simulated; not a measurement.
{"formula": "RbOsH2Br8", "space_group": "P-1", "property": "altermagnetism and spin splitting", "method": {"name": "r²SCAN+rVV10", "program": "dft", "known_error": "Its classing of a given order agreed with a second analysis for all 137 antiferromagnets in our tests, so it is as sure as the calculated order and structure."}, "notes": ["In the calculated order, spins are opposed in half of the Os–Os pairs at 6.48 Å and in all at 6.56 Å. The real crystal's pattern can be another.", "The values leave out spin–orbit coupling.", "The remaining notes are on the crystal's structure and ground state.", "Without a U, the gap in r²SCAN+rVV10 of a compound with moments on an open d shell can be several times too narrow.", "With spin–orbit coupling a gap in r²SCAN+rVV10 is usually too narrow, so it needn't be nearer the real one than the gap without.", "The magnetic orders were compared without spin–orbit coupling, which is strong on Os, and can change which is lowest.", "r²SCAN+rVV10 can choose the wrong magnetic order, or give one to a crystal that really has none."], "caution": "The crystal's structure or ground state is in some doubt; see the notes after the results.", "structure": {"cell": {"a": 6.485, "b": 6.483, "c": 9.122, "alpha": 76.9, "beta": 83.64, "gamma": 60.75}, "sites": [["Rb", "1a", 0, 0, 0], ["Os", "1g", 0, 0.5, 0.5], ["H", "2i", 0.3324, 0.3918, 0.1483], ["Br", "2i", 0.0013, 0.7673, 0.6498], ["Br", "2i", 0.3054, 0.1475, 0.6646], ["Br", "2i", 0.3155, 0.5482, 0.3373], ["Br", "2i", 0.3417, 0.3269, 0.0015]], "relaxed_in": "r²SCAN+rVV10", "starting_structure": "a calculated one from the Alexandria database"}, "values": {"is_altermagnet": false, "largest_spin_moment_within_a_sphere_μB": 1.62}, "ground_state": {"method": "r²SCAN+rVV10", "program": "dft", "energy_above_hull_meV_per_atom": 8, "magnetic_order": "antiferromagnetic"}, "notes_on_the_results": {"notes": ["It isn't an altermagnet, since a translation takes one spin's atoms to the other's, which makes the two spins' bands the same at every k-point. None of the orders that were searched is one.", "The remaining notes are on the crystal's structure and ground state.", "The crystal's relaxation moved far from the starting structure.", "The crystal's strongest bonds, judged by their lengths, formed layers before its relaxation, and now form a three-dimensional network."]}}